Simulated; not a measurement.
{"formula": "BaAg4Se3", "space_group": "Cmcm", "property": "electronic permittivity and Born charges", "method": {"name": "HSE06 perturbation theory, with the ions held, on the structure from r²SCAN", "program": "dft", "known_error": "In our tests of HSE06 on 19 crystals without moments, the electronic permittivity was typically 2% from the measured one, and at worst 35% too low."}, "notes": ["The structure's stability wasn't tested in HSE06.", "The remaining notes are on the crystal's structure and ground state.", "r²SCAN puts Cu's and Ag's filled d levels too high, so such a compound's gap is typically 0.6 to 1.1 eV too narrow, and can close."], "caution": "Some of these results are doubtful; see the notes after them.", "structure": {"cell": {"a": 4.488, "b": 15.261, "c": 11.316}, "sites": [["Ag", "8f", 0, -0.0016, 0.1264], ["Ag", "8f", 0, 0.4035, 0.01], ["Ba", "4c", 0, 0.754, 0.25], ["Se", "4c", 0, 0.4244, 0.25], ["Se", "8f", 0, 0.1638, 0.0625]], "relaxed_in": "r²SCAN", "starting_structure": "a calculated one, made by putting other elements into a structure from the Materials Project or the Crystallography Open Database and relaxing it with the learned potential PET-OMat"}, "values": {"electronic_permittivity": null, "refractive_index": null, "principal_refractive_indices": null, "birefringence": null, "reflectance_below_the_gap": null, "electronic_polarisability_Å3_per_formula_unit": null, "electronic_permittivity_tensor": null, "born_charges_e": null}, "ground_state": {"method": "r²SCAN", "program": "dft", "energy_above_hull_meV_per_atom": 13, "magnetic_order": "none"}, "notes_on_the_results": {"notes": ["The numbers that follow are only as calculated, and are too unsure to count as results. The response to a field didn't converge with the k-points of our usual mesh, and no finer one was run.", "Electronic permittivity ε∞, with the ions held: 8.56 along a, 7.38 along b and 8.25 along c, with a mean of 8.06. Well below the gap and above the vibrations, the mean gives a refractive index of 2.839, and the birefringence is 0.209.", "Born charges in e, as means over directions: Ag1 +1.19 (principal values +0.91, +1.21 and +1.46), Ag2 +1.13 (principal values +0.52, +1.40 and +1.47), Ba +3.10, Se1 −2.83 (principal values −3.70, −2.84 and −1.94), Se2 −2.46 (principal values −3.07, −2.49 and −1.81).", "Where the gap without exact exchange is narrow or closed, as it is here, HSE06's electronic permittivity can be far off."]}, "run_times": {"this_property": ["HSE06 single point (16 atoms, 24 k-points): 68 s on 16 vCPUs (Intel Xeon).", "HSE06 DFPT permittivity and Born charges with their ground state (16 atoms, 24 k-points): 26 min on 32 vCPUs (Intel Xeon).", "Together these used 14 vCPU-hours."]}}